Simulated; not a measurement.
{"formula": "Pt12CuZn3", "space_group": "P4/mmm", "property": "plasma frequency and Fermi velocity", "method": {"name": "r²SCAN", "program": "The DFT code and BoltzTraP2 26.3.1", "known_error": "In our tests on 28 metals, its plasma frequencies missed the measured ones by 13% in the median and were mostly too high, most of all in the magnets Fe and FeSn, at 1.7 and 2.6 times the measured."}, "notes": ["BoltzTraP2 interpolated the bands from 3900 irreducible k-points. The sums over the Fermi surface are at 300 K, without spin–orbit coupling. The plasma frequency is Drude's, unscreened. All electrons are taken to have one mean free path λ, which isn't calculated. Correlations that make electrons heavier are left out."], "values": {"plasma_frequency_eV": 5.43, "rms_fermi_velocity_1e5_m_per_s": 4.45, "resistivity_times_mean_free_path_1e-16_ohm_m2": 8.34, "lowest_plasma_frequency_eV": 5.22, "highest_plasma_frequency_eV": 5.53, "resistivity_times_mean_free_path_along_best_axis_1e-16_ohm_m2": 7.95, "resistivity_times_mean_free_path_along_worst_axis_1e-16_ohm_m2": 9.24}, "structure": {"cell": {"a": 3.892, "c": 15.524}, "sites": [["Pt", "1a", 0, 0, 0], ["Pt", "1b", 0, 0, 0.5], ["Pt", "2g", 0, 0, 0.2488], ["Pt", "4i", 0, 0.5, 0.1237], ["Pt", "4i", 0, 0.5, 0.3745], ["Cu", "1c", 0.5, 0.5, 0], ["Zn", "1d", 0.5, 0.5, 0.5], ["Zn", "2h", 0.5, 0.5, 0.2494]], "relaxed_in": "r²SCAN", "starting_structure": "a calculated one from the Alexandria database"}, "ground_state": {"method": "r²SCAN", "program": "dft", "energy_above_hull_meV_per_atom": 0, "magnetic_order": "none"}, "notes_on_the_results": {"notes": ["The plasma frequency is 5.53 eV in the ab plane and 5.22 along c, with a root mean square of 5.43. On their own k-mesh, these sums have 0.84 states per eV and atom at the Fermi level.", "The resistivity times λ is 7.95 × 10⁻¹⁶ Ω m² in the ab plane and 9.24 along c, with a harmonic mean of 8.34."]}, "run_times": {"this_property": ["r²SCAN single point with band energies, 18 runs (16 atoms, 196 k-points): from 8 s (bands at 98 k-points) to 70 s (bands at 598 k-points) on 16 vCPUs, summing to 10 min.", "BoltzTraP2, band interpolation and Boltzmann transport, 5 runs (16 atoms, 13 bands): from 4 s (44 irreducible k-points) to 20 s (1,467 irreducible k-points) on 4 vCPUs (Intel Xeon), summing to 44 s.", "BoltzTraP2, band interpolation and Boltzmann transport (16 atoms, 13 bands, 3,900 irreducible k-points): 77 s on 32 vCPUs (Intel Xeon).", "Together these used 3.5 vCPU-hours."]}}